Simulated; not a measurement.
{"formula": "Tl3Fe2Se4", "space_group": "C2/m", "property": "relaxed structure and formation energy", "method": {"name": "r²SCAN+rVV10", "program": "our DFT code"}, "notes": ["The values with spin–orbit coupling rest on a further run, with no atom moved and the spins started along c. All the others leave it out. In our tests on six compounds, our DFT code and VASP differed by 0.01 eV per atom on average in the coupling's effect on the formation energy.", "The hull is built from a list of measured and predicted phases of these elements, in the same method. Most of those were relaxed by a learned potential and then loosely by DFT, which in a few left the potential's cell as it was.", "In our tests the cohesive energies of 22 transition metals missed by 0.4 eV per atom on average, and a compound carries its elements' errors in proportion.", "Without spin–orbit coupling, which lowers free atoms of Tl, Pb, Bi and Po, the cohesive energy is too high.", "A label such as Tl1 counts that element's sites, in the structure's order.", "Our list of phases has no other structure of this formula, so none was compared.", "Its gap is called direct or indirect in the zone of the magnetic cell, which is twice as large as the crystal's primitive cell and folds its bands.", "r²SCAN's large moments can open a gap in a chalcogenide or pnictide of Fe, Co or Ni that is really a metal, as FeSe is, though a real gap may also be over twice as wide.", "r²SCAN+rVV10 can choose the wrong magnetic order, or give one to a crystal that really has none."], "structure": {"cell": {"a": 14.887, "b": 3.992, "c": 9.41, "beta": 120.11}, "sites": [["Tl", "2a", 0, 0, 0], ["Tl", "4i", 0.3719, 0, 0.2525], ["Fe", "4i", 0.2992, 0, 0.6165], ["Se", "4i", 0.1163, 0, 0.4109], ["Se", "4i", 0.3055, 0, 0.8707]], "relaxed_in": "r²SCAN+rVV10", "before_relaxation": {"source": "a calculated one from the Alexandria database", "space_group": "C2/m", "cell": {"a": 15.465, "b": 4.018, "c": 9.471, "beta": 122.72}, "sites": [["Tl", "2a", 0, 0, 0], ["Tl", "4i", 0.3642, 0, 0.259], ["Fe", "4i", 0.3002, 0, 0.6087], ["Se", "4i", 0.1126, 0, 0.4091], ["Se", "4i", 0.3143, 0, 0.8708]]}}, "values": {"formation_energy_eV_per_atom": -0.432, "energy_above_hull_meV_per_atom": 9, "cohesive_energy_eV_per_atom": 3.51, "band_gap_eV": 0.71, "gap_is_direct": false, "least_direct_gap_eV": 0.76, "density_g_per_cm3": 7.14, "volume_Å3_per_atom": 26.88, "magnetic_order": "antiferromagnetic", "kind_of_order_is_decided_in_this_method": true, "net_moment_μB_per_formula_unit": 0.0, "formation_energy_with_spin_orbit_eV_per_atom": -0.389, "band_gap_with_spin_orbit_eV": 0.69, "dimensions_of_bonding": 3, "is_polar": false, "nearest_neighbours_Å": {"Fe–Se": 2.35, "Tl–Se": 3.04}, "neighbours": {"Tl1": "6 Se (4 at 3.21 and 2 at 3.35 Å)", "Tl2": "3 Se (2 at 3.04 and 1 at 3.21 Å) [TlSe₃ trigonal pyramid; 4 more Se at 3.67 to 3.74 Å]", "Fe": "4 Se (1 at 2.35, 1 at 2.42 and 2 at 2.44 Å) and 2 Fe at 2.78 Å [FeSe₄ tetrahedron]", "Se1": "3 Fe (1 at 2.42 and 2 at 2.44 Å) and 1 Tl at 3.35 Å", "Se2": "1 Fe at 2.35 Å and 5 Tl (2 at 3.04 and 3 at 3.21 Å)"}, "shortest_distances_of_other_pairs_Å": {"Tl–Fe": 3.89, "Tl–Tl": 3.99}, "lowest_mixture_of_other_formulas": [{"formula": "TlFeSe2", "space_group": "C2/m", "share_of_atoms": 0.444, "formation_energy_eV_per_atom": -0.463, "structure_is_from": "the Materials Project"}, {"formula": "Tl2Fe3Se4", "space_group": "C2", "share_of_atoms": 0.333, "formation_energy_eV_per_atom": -0.423, "structure_is_from": "the Materials Project"}, {"formula": "Tl2Se", "space_group": "P3", "share_of_atoms": 0.222, "formation_energy_eV_per_atom": -0.424, "structure_is_by_analogy": true}], "energy_above_that_mixture_meV_per_atom": 9}, "notes_on_the_results": {"notes": ["DFT reaches this structure both by itself and after a learned potential has taken the relaxation's first steps. No distortion of lower symmetry was looked for, except any that an order of spins or orbitals brings, so the crystal may be unstable against one.", "Through its 6 Se, Tl1 shares edges with 4 Tl and 4 Fe, and corners with 8 Tl (Tl–Se–Tl 82 to 177°) and 2 Fe. Through its 3 Se, Tl2 shares edges with 3 Tl, and corners with 6 Tl (Tl–Se–Tl 82 to 177°) and 3 Fe. Through its 4 Se, Fe shares edges with 2 Tl and 2 Fe, and corners with 4 Tl and 2 Fe (Fe–Se–Fe 110°).", "The formation energy is relative to hcp Tl, ferromagnetic bcc Fe and trigonal Se.", "In its magnetic order, a distortion strains the crystal by up to 1.8% and shifts atoms by up to 0.09 Å, which is averaged out in the structure that is given. Before that averaging, Fe has 4 Se at 2.35 to 2.46 Å."], "on_the_method": {"known_error": "On compounds with a large volume per atom in our tests, it missed measured formation enthalpies by 0.06 eV per atom and volumes by 1.7% on average. Its competing phases and elements may have used any of our builds. Put on one zero, their energies agreed within 0.13 meV per atom in nine of ten, but about one magnetic run in fifty ended in another state."}}, "run_times": {"relaxation_and_ground_state": ["The learned potential PET-OMat, first guess at the structure, which DFT may not use (9 atoms): 9 s on 4 vCPUs (AMD EPYC).", "Our DFT code, r²SCAN+rVV10 single point, 3 runs (9 atoms): from 7 s (144 k-points, light settings) to 8 s (40 k-points, spin-polarised) on 4 vCPUs (AMD EPYC), summing to 23 s.", "Our DFT code, r²SCAN+rVV10 single point, 24 runs (spin-polarised, light settings): from 6 s (9 atoms, 160 k-points) to 63 s (18 atoms, 72 k-points) on 16 vCPUs, summing to 5.9 min.", "Our DFT code, r²SCAN+rVV10 relaxation, 7 runs (spin-polarised): from 14 s (9 atoms, 60 k-points, 5 steps) to 58 s (9 atoms, 200 k-points, 8 steps) on 16 vCPUs (Intel Xeon), summing to 4.3 min.", "Our DFT code, r²SCAN+rVV10 single point with band energies, 4 runs (18 atoms, spin-polarised): from 22 s (36 k-points, bands at 14 k-points) to 1.9 min (80 k-points, bands at 177 k-points) on 16 vCPUs, summing to 3.6 min.", "Our DFT code, r²SCAN+rVV10+SOC single point with band energies (18 atoms, 36 k-points, bands at 14 k-points): 91 s on 16 vCPUs (Intel Xeon).", "Together these used 4.1 vCPU-hours."]}}